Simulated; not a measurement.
{"formula": "CaZn2Si2O7·H2O", "space_group": "Aea2", "property": "Raman spectrum", "method": {"name": "harmonic modes at Γ, from force constants, Born charges and Raman tensors by perturbation theory in r²SCAN, with Placzek's formula for a powder's areas at 532 nm and 300 K, off resonance", "program": "The DFT code, with our own scripts for the modes, their symmetries and their areas", "known_error": "In our tests on 40 insulators, half of 110 measured Raman lines were met within 1.4%, and nine in ten within 7%; the line of largest area was the one that is measured strongest in 8 of 10 crystals (whose spectra we took from memory), and no efficiency was set against a measured one."}, "notes": ["Strongest means of largest area. Widths aren't calculated, and a narrow line may stand taller.", "Only a few kinds of bond are examined in naming a mode's motion, so it may also stretch others.", "Stability away from Γ wasn't calculated.", "The remaining notes are on the crystal's structure and ground state.", "The gap in r²SCAN is typically 20 to 30% too narrow, by our tests."], "values": {"lines_allowed_by_symmetry": 87, "strongest_line_cm-1": 3466, "strongest_line_percent_of_area": 21, "strongest_line_efficiency_1e-9_per_cm_per_sr": 25, "total_efficiency_1e-9_per_cm_per_sr": 120, "lines": [{"frequency_cm-1": 59, "symmetry": "B2", "area_percent_of_strongest": 1, "kinetic_energy_and_motion": "O 52%, Zn 35%"}, {"frequency_cm-1": 75, "symmetry": "B1", "area_percent_of_strongest": "<1", "kinetic_energy_and_motion": "O 43%, Zn 27%, Si 19%"}, {"frequency_cm-1": 82, "symmetry": "A1", "area_percent_of_strongest": 4, "kinetic_energy_and_motion": "Zn 74%, O 20%"}, {"frequency_cm-1": 91, "symmetry": "B1", "area_percent_of_strongest": 2, "kinetic_energy_and_motion": "O 57%, Zn 29%"}, {"frequency_cm-1": 103, "symmetry": "B2", "area_percent_of_strongest": "<1", "kinetic_energy_and_motion": "O 54%, Zn 35%"}, {"frequency_cm-1": 104, "symmetry": "A2", "area_percent_of_strongest": "<1", "kinetic_energy_and_motion": "O 32%, Zn 28%, Ca 26%"}, {"frequency_cm-1": 109, "symmetry": "B1", "area_percent_of_strongest": 5, "kinetic_energy_and_motion": "O 48%, Zn 26%, Ca 19%"}, {"frequency_cm-1": 120, "symmetry": "A2", "area_percent_of_strongest": 1, "kinetic_energy_and_motion": "Zn 79%, O 15%"}, {"frequency_cm-1": 122, "symmetry": "B2", "area_percent_of_strongest": 5, "kinetic_energy_and_motion": "Zn 59%, O 34%"}, {"frequency_cm-1": 146, "symmetry": "B1", "area_percent_of_strongest": 2, "kinetic_energy_and_motion": "O 64%, Ca 25%; shifts H₂O groups"}, {"frequency_cm-1": 146, "symmetry": "A1", "area_percent_of_strongest": 2, "kinetic_energy_and_motion": "Zn 81%, O 16%"}, {"frequency_cm-1": 149, "symmetry": "B2", "area_percent_of_strongest": 1, "kinetic_energy_and_motion": "O 54%, Zn 22%, Ca 19%"}, {"frequency_cm-1": 159, "symmetry": "A1", "area_percent_of_strongest": 1, "kinetic_energy_and_motion": "Ca 49%, O 26%, Zn 23%"}, {"frequency_cm-1": 162, "symmetry": "A2", "area_percent_of_strongest": "<1", "kinetic_energy_and_motion": "Zn 56%, O 25%, Ca 15%"}, {"frequency_cm-1": 174, "symmetry": "B2", "area_percent_of_strongest": "<1", "kinetic_energy_and_motion": "Ca 46%, O 32%, Zn 17%"}, {"frequency_cm-1": 175, "symmetry": "A2", "area_percent_of_strongest": "<1", "kinetic_energy_and_motion": "O 53%, Zn 25%"}, {"frequency_cm-1": 176, "symmetry": "A1", "area_percent_of_strongest": "<1", "kinetic_energy_and_motion": "O 76%; bends Si₂O₇ groups"}, {"frequency_cm-1": 180, "symmetry": "A2", "area_percent_of_strongest": 6, "kinetic_energy_and_motion": "O 57%, Ca 16%"}, {"frequency_cm-1": 183, "symmetry": "B1", "area_percent_of_strongest": 2, "kinetic_energy_and_motion": "Zn 33%, O 32%, Ca 22%"}, {"frequency_cm-1": 191, "symmetry": "B2", "area_percent_of_strongest": "<1", "kinetic_energy_and_motion": "O 49%, Si 24%, Ca 16%"}, {"frequency_cm-1": 194, "symmetry": "B1", "area_percent_of_strongest": 2, "kinetic_energy_and_motion": "O 66%, Ca 19%; shifts H₂O groups"}, {"frequency_cm-1": 199, "symmetry": "B2", "area_percent_of_strongest": "<1", "kinetic_energy_and_motion": "O 71%; shifts H₂O groups"}, {"frequency_cm-1": 220, "symmetry": "B2", "area_percent_of_strongest": 2, "kinetic_energy_and_motion": "Ca 45%, O 43%"}, {"frequency_cm-1": 221, "symmetry": "B1", "area_percent_of_strongest": 4, "kinetic_energy_and_motion": "O 50%, Ca 37%"}, {"frequency_cm-1": 239, "symmetry": "A1", "area_percent_of_strongest": 8, "kinetic_energy_and_motion": "O 67%, Zn 26%"}, {"frequency_cm-1": 242, "symmetry": "B1", "area_percent_of_strongest": 3, "kinetic_energy_and_motion": "O 38%, Ca 32%, Zn 28%"}, {"frequency_cm-1": 255, "symmetry": "B2", "area_percent_of_strongest": 4, "kinetic_energy_and_motion": "O 71%"}, {"frequency_cm-1": 266, "symmetry": "A2", "area_percent_of_strongest": "<1", "kinetic_energy_and_motion": "O 53%, Zn 43%"}, {"frequency_cm-1": 267, "symmetry": "B2", "area_percent_of_strongest": 4, "kinetic_energy_and_motion": "O 50%, Ca 22%, Zn 19%"}, {"frequency_cm-1": 272, "symmetry": "B1", "area_percent_of_strongest": 1, "kinetic_energy_and_motion": "O 68%, Zn 23%"}, {"frequency_cm-1": 275, "symmetry": "B1", "area_percent_of_strongest": 5, "kinetic_energy_and_motion": "O 48%, Zn 46%"}, {"frequency_cm-1": 296, "symmetry": "A1", "area_percent_of_strongest": 4, "kinetic_energy_and_motion": "O 58%, Si 22%, Zn 20%"}, {"frequency_cm-1": 302, "symmetry": "A1", "area_percent_of_strongest": 6, "kinetic_energy_and_motion": "O 78%; bends Si₂O₇ groups"}, {"frequency_cm-1": 307, "symmetry": "A2", "area_percent_of_strongest": "<1", "kinetic_energy_and_motion": "O 75%; bends Si₂O₇ groups"}, {"frequency_cm-1": 323, "symmetry": "A2", "area_percent_of_strongest": 1, "kinetic_energy_and_motion": "O 70%, Si 20%"}, {"frequency_cm-1": 334, "symmetry": "B2", "area_percent_of_strongest": 4, "kinetic_energy_and_motion": "O 71%; bends Si₂O₇ groups"}, {"frequency_cm-1": 350, "symmetry": "A1", "area_percent_of_strongest": 27, "kinetic_energy_and_motion": "O 69%, Si 23%; bends Si₂O₇ groups"}, {"frequency_cm-1": 354, "symmetry": "A2", "area_percent_of_strongest": "<1", "kinetic_energy_and_motion": "O 66%, Si 18%; bends Si₂O₇ groups"}, {"frequency_cm-1": 365, "symmetry": "B1", "area_percent_of_strongest": "<1", "kinetic_energy_and_motion": "O 78%; bends Si₂O₇ groups"}, {"frequency_cm-1": 388, "symmetry": "B1", "area_percent_of_strongest": "<1", "kinetic_energy_and_motion": "O 62%, Si 27%; bends Si₂O₇ groups"}, {"frequency_cm-1": 389, "symmetry": "B2", "area_percent_of_strongest": "<1", "kinetic_energy_and_motion": "O 73%, Si 24%; bends Si₂O₇ groups"}, {"frequency_cm-1": 402, "symmetry": "A1", "area_percent_of_strongest": 5, "kinetic_energy_and_motion": "O 72%, Ca 18%; shifts H₂O groups"}, {"frequency_cm-1": 405, "symmetry": "A2", "area_percent_of_strongest": "<1", "kinetic_energy_and_motion": "O 70%, Ca 16%; shifts H₂O groups"}, {"frequency_cm-1": 440, "symmetry": "A1", "area_percent_of_strongest": 9, "kinetic_energy_and_motion": "O 79%; bends Si₂O₇ groups"}, {"frequency_cm-1": 444, "symmetry": "B1", "area_percent_of_strongest": 1, "kinetic_energy_and_motion": "O 49%, Si 39%; bends Si₂O₇ groups"}, {"frequency_cm-1": 446, "symmetry": "B2", "area_percent_of_strongest": 1, "kinetic_energy_and_motion": "O 51%, Si 40%; bends Si₂O₇ groups"}, {"frequency_cm-1": 447, "symmetry": "A2", "area_percent_of_strongest": 1, "kinetic_energy_and_motion": "O 67%, Si 19%; bends Si₂O₇ groups"}, {"frequency_cm-1": 466, "symmetry": "A1", "area_percent_of_strongest": 23, "kinetic_energy_and_motion": "O 80%, Si 15%; bends Si₂O₇ groups"}, {"frequency_cm-1": 480, "symmetry": "B2", "area_percent_of_strongest": 1, "kinetic_energy_and_motion": "O 89%; bends Si₂O₇ groups"}, {"frequency_cm-1": 485, "symmetry": "A2", "area_percent_of_strongest": 1, "kinetic_energy_and_motion": "O 78%; bends Si₂O₇ groups"}, {"frequency_cm-1": 487, "symmetry": "B1", "area_percent_of_strongest": 1, "kinetic_energy_and_motion": "O 79%, Si 15%; bends Si₂O₇ groups"}, {"frequency_cm-1": 516, "symmetry": "B1", "area_percent_of_strongest": "<1", "kinetic_energy_and_motion": "O 85%; bends Si₂O₇ groups"}, {"frequency_cm-1": 547, "symmetry": "B2", "area_percent_of_strongest": "<1", "kinetic_energy_and_motion": "O 78%; bends Si₂O₇ groups"}, {"frequency_cm-1": 552, "symmetry": "A1", "area_percent_of_strongest": 2, "kinetic_energy_and_motion": "O 79%; bends Si₂O₇ groups"}, {"frequency_cm-1": 571, "symmetry": "B2", "area_percent_of_strongest": 1, "kinetic_energy_and_motion": "O 79%; bends Si₂O₇ groups"}, {"frequency_cm-1": 577, "symmetry": "A2", "area_percent_of_strongest": "<1", "kinetic_energy_and_motion": "O 81%; bends Si₂O₇ groups"}, {"frequency_cm-1": 580, "symmetry": "A1", "area_percent_of_strongest": 15, "kinetic_energy_and_motion": "O 59%, Si 19%, H 19%; bends Si₂O₇ groups"}, {"frequency_cm-1": 584, "symmetry": "B1", "area_percent_of_strongest": 1, "kinetic_energy_and_motion": "O 81%; bends Si₂O₇ groups"}, {"frequency_cm-1": 588, "symmetry": "A2", "area_percent_of_strongest": "<1", "kinetic_energy_and_motion": "O 68%, Si 16%; bends Si₂O₇ groups"}, {"frequency_cm-1": 625, "symmetry": "A1", "area_percent_of_strongest": 3, "kinetic_energy_and_motion": "H 61%, O 35%; turns H₂O groups"}, {"frequency_cm-1": 627, "symmetry": "A2", "area_percent_of_strongest": "<1", "kinetic_energy_and_motion": "H 57%, O 37%; turns H₂O groups"}, {"frequency_cm-1": 672, "symmetry": "B1", "area_percent_of_strongest": 4, "kinetic_energy_and_motion": "H 85%; turns H₂O groups"}, {"frequency_cm-1": 677, "symmetry": "B2", "area_percent_of_strongest": 3, "kinetic_energy_and_motion": "H 83%; turns H₂O groups"}, {"frequency_cm-1": 705, "symmetry": "B1", "area_percent_of_strongest": 2, "kinetic_energy_and_motion": "H 89%; turns H₂O groups"}, {"frequency_cm-1": 714, "symmetry": "B2", "area_percent_of_strongest": 14, "kinetic_energy_and_motion": "H 87%; turns H₂O groups"}, {"frequency_cm-1": 718, "symmetry": "A1", "area_percent_of_strongest": 34, "kinetic_energy_and_motion": "O 53%, Si 33%; stretches Si–O symmetrically"}, {"frequency_cm-1": 721, "symmetry": "A2", "area_percent_of_strongest": "<1", "kinetic_energy_and_motion": "O 52%, Si 32%, H 16%; stretches Si–O symmetrically"}, {"frequency_cm-1": 853, "symmetry": "B1", "area_percent_of_strongest": 1, "kinetic_energy_and_motion": "O 85%; stretches Si–O"}, {"frequency_cm-1": 869, "symmetry": "B2", "area_percent_of_strongest": "<1", "kinetic_energy_and_motion": "O 90%; stretches Si–O"}, {"frequency_cm-1": 903, "symmetry": "A1", "area_percent_of_strongest": 30, "kinetic_energy_and_motion": "O 66%, Si 34%; stretches Si–O"}, {"frequency_cm-1": 907, "symmetry": "A2", "area_percent_of_strongest": "<1", "kinetic_energy_and_motion": "O 67%, Si 32%; stretches Si–O"}, {"frequency_cm-1": 913, "symmetry": "B1", "area_percent_of_strongest": 7, "kinetic_energy_and_motion": "O 68%, Si 32%; stretches Si–O antisymmetrically"}, {"frequency_cm-1": 918, "symmetry": "B2", "area_percent_of_strongest": 1, "kinetic_energy_and_motion": "O 64%, Si 35%; stretches Si–O antisymmetrically"}, {"frequency_cm-1": 929, "symmetry": "A1", "area_percent_of_strongest": 2, "kinetic_energy_and_motion": "O 60%, Si 40%; stretches Si–O antisymmetrically"}, {"frequency_cm-1": 934, "symmetry": "B1", "area_percent_of_strongest": "<1", "kinetic_energy_and_motion": "O 76%, Si 24%; stretches Si–O antisymmetrically"}, {"frequency_cm-1": 939, "symmetry": "B2", "area_percent_of_strongest": 2, "kinetic_energy_and_motion": "O 59%, Si 41%; stretches Si–O antisymmetrically"}, {"frequency_cm-1": 944, "symmetry": "A1", "area_percent_of_strongest": 21, "kinetic_energy_and_motion": "O 63%, Si 37%; stretches Si–O"}, {"frequency_cm-1": 950, "symmetry": "A2", "area_percent_of_strongest": "<1", "kinetic_energy_and_motion": "O 58%, Si 42%; stretches Si–O antisymmetrically"}, {"frequency_cm-1": 958, "symmetry": "B1", "area_percent_of_strongest": "<1", "kinetic_energy_and_motion": "O 56%, Si 43%; stretches Si–O antisymmetrically"}, {"frequency_cm-1": 958, "symmetry": "A2", "area_percent_of_strongest": 1, "kinetic_energy_and_motion": "O 62%, Si 37%; stretches Si–O"}, {"frequency_cm-1": 979, "symmetry": "B2", "area_percent_of_strongest": "<1", "kinetic_energy_and_motion": "O 68%, Si 29%; stretches Si–O antisymmetrically"}, {"frequency_cm-1": 1694, "symmetry": "A2", "area_percent_of_strongest": "<1", "kinetic_energy_and_motion": "H 93%; bends H₂O groups"}, {"frequency_cm-1": 1694, "symmetry": "A1", "area_percent_of_strongest": 1, "kinetic_energy_and_motion": "H 93%; bends H₂O groups"}, {"frequency_cm-1": 3466, "symmetry": "A1", "area_percent_of_strongest": 100, "kinetic_energy_and_motion": "H 96%; stretches O–H symmetrically"}, {"frequency_cm-1": 3467, "symmetry": "A2", "area_percent_of_strongest": 10, "kinetic_energy_and_motion": "H 96%; stretches O–H symmetrically"}, {"frequency_cm-1": 3481, "symmetry": "B1", "area_percent_of_strongest": 42, "kinetic_energy_and_motion": "H 92%; stretches O–H antisymmetrically"}, {"frequency_cm-1": 3493, "symmetry": "B2", "area_percent_of_strongest": 13, "kinetic_energy_and_motion": "H 92%; stretches O–H antisymmetrically"}], "optical_modes_by_where_symmetry_allows_them": {"Raman": "21A2", "Raman and infrared": "20A1 + 23B1 + 23B2"}, "mean_electronic_permittivity": 2.83}, "structure": {"cell": {"a": 12.492, "b": 6.292, "c": 8.537}, "sites": [["Ca", "4a", 0, 0, 0], ["Zn", "8b", 0.2472, 0.2421, 0.3824], ["H", "8b", 0.0469, 0.421, 0.8392], ["Si", "8b", 0.1183, 0.0038, 0.6227], ["O", "4a", 0, 0, 0.2684], ["O", "4a", 0, 0, 0.7133], ["O", "8b", 0.122, 0.3014, 0.0042], ["O", "8b", 0.128, 0.2243, 0.5272], ["O", "8b", 0.2069, 0.4936, 0.2628]], "relaxed_in": "r²SCAN", "starting_structure": "a measured one from the Crystallography Open Database"}, "ground_state": {"method": "r²SCAN", "program": "dft", "energy_above_hull_meV_per_atom": 2, "magnetic_order": "none"}, "notes_on_the_results": {"notes": ["In the vibration at 3466 cm⁻¹, with the largest move of an atom taken as 0.1 Å, the first-order changes of length include +0.10 Å for O–H (0.98 Å long).", "For the three strongest lines, the sites with at least 15% of the kinetic energy are: H (96%) in the A1 line at 3466 cm⁻¹; H (92%) in the B1 line at 3481 cm⁻¹; Si (33%) and O2 (28%) in the A1 line at 718 cm⁻¹. An element's sites are numbered in the structure's order.", "Polar modes are given at their transverse frequencies, with only the Raman area that is scattered within about 15 cm⁻¹ of those. Their longitudinal and oblique waves scatter at other frequencies, up to 3498 cm⁻¹, and are left out of the lines, the total and the shares."]}, "run_times": {"this_property": ["r²SCAN DFPT Γ-point phonons, permittivity and Born charges with their ground state (30 atoms, 30 k-points, further k-points of its own for the field's response): 89 s on 16 vCPUs (AMD EPYC).", "r²SCAN DFPT Raman tensors and χ⁽²⁾ with their ground state (30 atoms, 18 k-points, 50-point k-mesh for the density and further k-points of its own for the field's response): 1.7 min on 16 vCPUs (AMD EPYC).", "Together these used 51 vCPU-minutes."]}}